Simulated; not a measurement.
{"formula": "Si", "space_group": "P6_3/mmc", "property": "Seebeck coefficient against doping and temperature", "of": {"carriers": "holes"}, "method": {"name": "Boltzmann equation at a constant relaxation time, on HSE06's bands with spin–orbit coupling, as our own script fitted them to its levels and r²SCAN's", "program": "The DFT code and BoltzTraP2 26.3.1", "known_error": "In our tests on 16 doped crystals with gaps under 1 eV in r²SCAN, it missed 66 measured coefficients by 20 μV/K in the median, and nine in ten by under 70."}, "notes": ["BoltzTraP2 interpolated the bands from 293 k-points that symmetry leaves distinct, and misses further points near the edges by about 1 meV.", "Each mass is that of one parabolic band with as many holes and the same conductivity or Seebeck coefficient. Those are of the holes alone, and count the undoped crystal's own among them.", "The values without an axis are for grains of all orientations side by side.", "While one sign of carrier conducts, the coefficient depends on how the relaxation time changes with energy, and not on its length. The second set of values has scattering in proportion to the density of states, which in doped crystals missed measurements by more, nearly always falling short, and sometimes had the wrong sign.", "Doping only moves the Fermi level in the static crystal's bands, which is crude at 10²¹ per cm³. Phonon drag and polarons are left out, and whether the crystal can be so doped or so heated isn't calculated."], "caution": "Some of these results are doubtful; see the notes after them.", "values": {"net_doping_per_cm3": [1e+18, 1e+19, 1e+20, 1e+21], "seebeck_coefficient_microvolt_per_K": {"300 K": [422, 237, 89, null], "600 K": [527, 332, 152, 50], "900 K": [494, 386, 199, 74]}, "seebeck_coefficient_with_scattering_by_density_of_states_microvolt_per_K": {"300 K": [329, 161, 59, null], "600 K": [455, 265, 108, 16], "900 K": [484, 322, 145, 28]}, "seebeck_coefficient_by_axis_microvolt_per_K": {"a": {"300 K": [422, 238, 90, null], "600 K": [528, 332, 152, 45], "900 K": [475, 384, 196, 68]}, "c": {"300 K": [421, 234, 86, null], "600 K": [525, 330, 153, 62], "900 K": [555, 392, 208, 87]}}, "conductivity_over_relaxation_time_1e18_per_ohm_m_s": {"300 K": [0.066, 0.65, 6.5, null], "600 K": [0.065, 0.65, 6.4, 55], "900 K": [0.07, 0.64, 6.3, 54]}, "conductivity_over_relaxation_time_by_axis_1e18_per_ohm_m_s": {"a": {"300 K": [0.074, 0.73, 7.5, null], "600 K": [0.074, 0.73, 7.3, 57], "900 K": [0.08, 0.72, 7.1, 57]}, "c": {"300 K": [0.049, 0.49, 4.7, null], "600 K": [0.048, 0.47, 4.6, 50], "900 K": [0.05, 0.47, 4.6, 50]}}, "undoped_seebeck_coefficient_microvolt_per_K": {"600 K": -254, "900 K": -199}, "undoped_seebeck_coefficient_with_scattering_by_density_of_states_microvolt_per_K": {"600 K": 193, "900 K": 148}, "undoped_seebeck_coefficient_by_axis_microvolt_per_K": {"a": {"600 K": -348, "900 K": -269}, "c": {"600 K": 305, "900 K": 207}}, "undoped_conductivity_over_relaxation_time_1e18_per_ohm_m_s": {"600 K": 0.00076, "900 K": 0.033}, "undoped_conductivity_over_relaxation_time_by_axis_1e18_per_ohm_m_s": {"a": {"600 K": 0.00098, "900 K": 0.042}, "c": {"600 K": 0.00033, "900 K": 0.015}}, "undoped_carriers_of_each_sign_per_cm3": {"600 K": 4600000000000000.0, "900 K": 2.1e+17}, "fermi_level_below_the_valence_band_top_eV": {"300 K": [-0.05, 0.02, 0.13, null], "600 K": [-0.17, -0.05, 0.11, 0.5], "900 K": [-0.31, -0.13, 0.08, 0.48]}, "conductivity_mass_in_electron_masses": {"300 K": [0.43, 0.43, 0.43, null], "600 K": [0.43, 0.43, 0.44, 0.51], "900 K": [0.44, 0.44, 0.45, 0.52]}, "seebeck_mass_in_electron_masses": {"300 K": [0.57, 0.61, 0.67, null], "600 K": [0.65, 0.65, 0.67, 0.85], "900 K": [0.67, 0.67, 0.68, 0.85]}, "highest_power_factor_over_relaxation_time_1e10_W_per_m_K2_s": {"300 K": 5.4, "600 K": 15, "900 K": 30}, "doping_at_that_power_factor_per_cm3": {"300 K": 6e+19, "600 K": 1e+20, "900 K": 1e+21}, "seebeck_coefficient_at_that_power_factor_microvolt_per_K": {"300 K": 117, "600 K": 131, "900 K": 74}, "with_a_coefficient_of_at_least_100_microvolt_per_K": {"highest_power_factor_over_relaxation_time_1e10_W_per_m_K2_s": {"900 K": 28}, "doping_at_that_power_factor_per_cm3": {"900 K": 5e+20}, "seebeck_coefficient_at_that_power_factor_microvolt_per_K": {"900 K": 100}}, "gap_of_these_bands_eV": 0.95}, "structure": {"cell": {"a": 3.833, "c": 6.341}, "sites": [["Si", "4f", "1/3", "2/3", 0.0631]], "relaxed_in": "r²SCAN", "starting_structure": "a calculated one from the Materials Project"}, "ground_state": {"method": "r²SCAN", "program": "dft", "energy_above_hull_meV_per_atom": 13, "magnetic_order": "none"}, "notes_on_the_results": {"notes": ["The bands are r²SCAN's, corrected by a fit to HSE06's own levels at 69 k-points. Near the edges the fit misses a point that is left out of it by about 2 meV, on average.", "The bands have a gap of 0.95 eV, against a gap of 0.59 eV in r²SCAN with spin–orbit coupling.", "Within 0.3 eV of their top, the valence bands have maxima at Γ (one valley) and at Γ (one valley, 0.03 eV lower).", "The undoped crystal's own electrons and holes change the coefficient by 10 μV/K or more up to 10¹⁸ per cm³ at 900 K, and the second set's often at heavier doping and lower temperature too. Those values hang on the gap, and on giving electrons and holes the same relaxation time.", "The undoped values hang on the gap, and the coefficient above all on the assumption that electrons and holes have the same relaxation time. At 600 and 900 K the two sets disagree even in its sign, so the bands alone don't settle it. At 600 K they hold only for a perfect crystal, since a real one's defects can outnumber so few carriers. At 300 K the gap is too wide for the sums to give them.", "A null Seebeck coefficient at one doping is where the Fermi level would lie over 0.5 eV beyond the gap, which wasn't calculated.", "The highest power factor is sought among the dopings of 10¹⁷ to 10²¹ per cm³ that give the coefficient the carriers' own sign, and leave the Fermi level within 0.5 eV of the gap. At 900 K it is still rising at one of those limits. At 900 K its coefficient is under 100 μV/K in size, so the carriers' own conduction of heat would leave a poor thermoelectric.", "The remaining notes are on the crystal's structure and ground state.", "Another structure of this formula, a measured one (COD 4104917) in space group Fd-3m, lies 13 meV per atom below the crystal.", "At its size, the gap in r²SCAN is typically 20 to 40% too narrow, by our tests, and can be under half the real one."]}, "run_times": {"this_property": ["r²SCAN+SOC single point with band energies, 2 runs (4 atoms, 320 k-points): 7 s (bands at 21 k-points) and 10 s (bands at 56 k-points) on 4 vCPUs (AMD EPYC).", "r²SCAN+SOC single point with band energies, 2 runs (4 atoms, 320 k-points): 6 s (bands at 132 k-points) and 9 s (bands at 145 k-points) on 16 vCPUs.", "Gaussian-process model of a hybrid's correction to the bands, 3 runs: 1 to 2 s each on 4 vCPUs (AMD EPYC), summing to 4 s.", "HSE06+SOC single point with band energies, 2 runs (4 atoms, 144 k-points, light settings): 25 s (bands at 28 k-points) and 28 s (bands at 20 k-points) on 16 vCPUs (AMD EPYC).", "BoltzTraP2, band interpolation and Boltzmann transport (4 atoms, 6 bands, 293 irreducible k-points): 8 s on 4 vCPUs (AMD EPYC).", "BoltzTraP2, band interpolation and search for valleys (4 atoms, 6 bands, 293 irreducible k-points): 5 s on 4 vCPUs (AMD EPYC).", "Together these used 20 vCPU-minutes."]}}